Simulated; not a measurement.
{"formula": "Sr3PdAu3", "space_group": "C2/m", "property": "relaxed structure and formation energy", "method": {"name": "r²SCAN", "program": "dft", "known_error": "On alloys and other crystals with few anions or none in our tests, it missed measured formation enthalpies by 0.05 eV per atom and volumes by 1.5% on average. Its competing phases and elements may have used any of our builds. Put on one zero, their energies agreed within 0.13 meV per atom in nine of ten, but about one magnetic run in fifty ended in another state."}, "notes": ["A learned potential took the relaxation's first steps, and DFT finished it. No distortion of lower symmetry was looked for, except any that an order of spins or orbitals brings, so the crystal may be unstable against one.", "The values with spin–orbit coupling rest on a further run, with no atom moved. All the others leave it out.", "The hull is built from a list of measured and predicted phases of these elements, in the same method. Most of those were relaxed by a learned potential and then loosely by DFT, which in a few left the potential's cell as it was.", "In our tests the cohesive energies of 22 transition metals missed by 0.4 eV per atom on average, and a compound carries its elements' errors in proportion.", "The states at the Fermi level are averaged over about 0.1 eV.", "A label such as Sr1 counts that element's sites, in the structure's order.", "The formation energy is relative to fcc Sr (ferromagnetic in r²SCAN, unlike the real metal; the moments lower that metal by about 8 meV per Sr atom), fcc Pd (ferromagnetic in r²SCAN, unlike the real metal; the moments lower that metal by about 10 meV per Pd atom) and fcc Au.", "Our list of phases has no other structure of this formula, so none was compared."], "values": {"formation_energy_eV_per_atom": -0.769, "energy_above_hull_meV_per_atom": 14, "cohesive_energy_eV_per_atom": 3.59, "band_gap_eV": 0.0, "states_at_fermi_level_per_eV_per_atom": 0.37, "unenhanced_sommerfeld_coefficient_mJ_per_K2_per_mol_of_atoms": 0.88, "density_g_per_cm3": 8.28, "volume_Å3_per_atom": 27.51, "magnetic_order": "none", "formation_energy_with_spin_orbit_eV_per_atom": -0.764, "band_gap_with_spin_orbit_eV": 0.0, "states_at_fermi_level_with_spin_orbit_per_eV_per_atom": 0.4, "dimensions_of_bonding": 3, "is_polar": false, "nearest_neighbours_Å": {"Pd–Au": 2.7, "Au–Au": 2.74, "Sr–Pd": 3.13, "Sr–Au": 3.21}, "neighbours": {"Sr1": "4 Pd (2 at 3.19, 1 at 3.52 and 1 at 3.58 Å) and 7 Au at 3.24 to 3.51 Å", "Sr2": "7 Au at 3.25 to 3.31 Å and 6 Sr at 3.97 to 4.12 Å", "Sr3": "2 Pd at 3.13 Å, 6 Au (1 at 3.21, 1 at 3.23 and 4 at 3.33 Å) and 4 Sr (1 at 3.99, 1 at 4.04 and 2 at 4.10 Å)", "Pd": "3 Au (2 at 2.70 and 1 at 2.71 Å) and 6 Sr at 3.13 to 3.58 Å", "Au1": "2 Pd at 2.70 Å, 1 Au at 2.74 Å and 6 Sr at 3.21 to 3.38 Å", "Au2": "2 Au at 2.92 and 2.94 Å (105° apart) and 7 Sr at 3.25 to 3.33 Å", "Au3": "1 Pd at 2.71 Å, 1 Au at 2.92 Å and 7 Sr at 3.23 to 3.51 Å"}, "lowest_mixture_of_other_formulas": [{"formula": "Sr3Au4", "space_group": "Immm", "share_of_atoms": 0.5, "formation_energy_eV_per_atom": -0.812, "structure_is_by_analogy": true}, {"formula": "SrAu", "space_group": "P2_1/m", "share_of_atoms": 0.286, "formation_energy_eV_per_atom": -0.822, "structure_is_from": "the Materials Project"}, {"formula": "SrPd2", "space_group": "Fd-3m", "share_of_atoms": 0.214, "formation_energy_eV_per_atom": -0.661, "structure_is_from": "the Materials Project"}], "energy_above_that_mixture_meV_per_atom": 14}, "structure": {"cell": {"a": 11.466, "b": 4.394, "c": 16.303, "beta": 110.31}, "sites": [["Sr", "4i", 0.0707, 0, 0.403], ["Sr", "4i", 0.1003, 0, 0.9223], ["Sr", "4i", 0.2565, 0, 0.2331], ["Pd", "4i", 0.2502, 0, 0.6315], ["Au", "4i", 0.38, 0, 0.4427], ["Au", "4i", 0.3846, 0, 0.9237], ["Au", "4i", 0.4638, 0, 0.7717]], "relaxed_in": "r²SCAN", "before_relaxation": {"source": "a calculated one from the Alexandria database", "space_group": "C2/m", "cell": {"a": 11.55, "b": 4.416, "c": 16.472, "beta": 110.03}, "sites": [["Sr", "4i", 0.07, 0, 0.403], ["Sr", "4i", 0.1004, 0, 0.9224], ["Sr", "4i", 0.2549, 0, 0.2331], ["Pd", "4i", 0.2521, 0, 0.6321], ["Au", "4i", 0.38, 0, 0.4426], ["Au", "4i", 0.3836, 0, 0.9238], ["Au", "4i", 0.4664, 0, 0.7718]]}}, "notes_on_the_results": {"notes": ["The relaxed crystal is itself among the listed phases, one from Alexandria.", "No lower state came from starting with parallel spins."]}, "run_times": {"relaxation_and_ground_state": ["The learned potential PET-MAD, first guess at the structure, which DFT may not use (14 atoms): 15 s on 4 vCPUs (AMD EPYC).", "r²SCAN single point (14 atoms, 36 k-points, spin-polarised): 26 s on 4 vCPUs (AMD EPYC).", "r²SCAN single point, 4 runs (14 atoms): from 9 s (108 k-points, light settings) to 18 s (225 k-points) on 16 vCPUs (AMD EPYC), summing to 58 s.", "r²SCAN relaxation (14 atoms, 120 k-points, 5 steps): 28 s on 16 vCPUs (AMD EPYC).", "r²SCAN single point with band energies (14 atoms, 120 k-points, bands at 183 k-points): 37 s on 16 vCPUs (AMD EPYC).", "r²SCAN single point with density of states (14 atoms, 64 k-points, 512-point k-mesh for the density of states): 19 s on 16 vCPUs (AMD EPYC).", "r²SCAN+SOC single point with density of states (14 atoms, 64 k-points, 512-point k-mesh for the density of states): 73 s on 16 vCPUs (AMD EPYC).", "Together these used 60 vCPU-minutes."]}}